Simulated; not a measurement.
{"formula": "CrPd4Cu3", "space_group": "P4/mmm", "property": "electric field gradients and quadrupole couplings", "method": {"name": "r²SCAN", "program": "our DFT code", "known_error": "In our tests on 74 crystals, none a known magnet or with a U, 83 quadrupole couplings lay typically 10% from the measured ones, but small ones can be far off, and in four salts with nearly degenerate d orbitals Fe's Mössbauer splittings were mostly 1.6 to 3 times too large."}, "notes": ["The gradients are for atoms at rest. Vzz is the tensor's principal value of largest size. A coupling is the size of eQVzz/h, for the isotope's tabulated quadrupole moment Q (Stone, IAEA, INDC(NDS)-0833, 2021). A site's number counts its element's sites in the structure's order.", "The gradient at Pd is what is left of large parts that cancel. In our repeats of gradients over 0.3 × 10²¹ V/m² that passed our other checks, our DFT code's and VASP's sizes differed by over a quarter at 3 of 36 sites of Pd and 12 of 55 of Pt.", "The gradients are those of the magnetic state, whose order, uneven filling of the orbitals or slight distortion can give a site a gradient or an asymmetry that the structure's symmetry forbids. Where it makes a site's atoms differ, the largest is given. An NQR line leaves out the hyperfine field of that order, which would split it.", "The remaining notes are on the crystal's structure and ground state.", "r²SCAN can give a metal moments that are too large, or that the real one lacks, and can choose the wrong order."], "caution": "Some of these results are doubtful; see the notes after them.", "values": {"sites": {"Cr": {"Vzz_1e21_V_per_m2": 1.31, "asymmetry": 0.03, "isotope": "53Cr", "quadrupole_coupling_size_MHz": 4.75, "highest_NQR_line_MHz": 2.38}, "Pd": {"Vzz_1e21_V_per_m2": -3.23, "asymmetry": 0.43, "isotope": "105Pd", "quadrupole_coupling_size_MHz": 51.5, "highest_NQR_line_MHz": 14.9}, "Cu1": {"Vzz_1e21_V_per_m2": 0.57, "asymmetry": 0.01, "Vzz_axis": "along c", "isotope": "63Cu", "quadrupole_coupling_size_MHz": 3.02, "highest_NQR_line_MHz": 1.51}, "Cu2": {"Vzz_1e21_V_per_m2": -1.03, "asymmetry": 0.01, "Vzz_axis": "along c", "isotope": "63Cu", "quadrupole_coupling_size_MHz": 5.48, "highest_NQR_line_MHz": 2.74}, "Cu3": {"Vzz_1e21_V_per_m2": -0.06, "asymmetry": 0.3, "Vzz_axis": "along c", "isotope": "63Cu", "quadrupole_coupling_size_MHz": 0.325, "highest_NQR_line_MHz": 0.165}}}, "structure": {"cell": {"a": 4.177, "c": 6.223}, "sites": [["Cr", "1a", 0, 0, 0], ["Pd", "4i", 0, 0.5, 0.2543], ["Cu", "1b", 0, 0, 0.5], ["Cu", "1c", 0.5, 0.5, 0], ["Cu", "1d", 0.5, 0.5, 0.5]], "relaxed_in": "r²SCAN", "starting_structure": "a calculated one from the Alexandria database"}, "ground_state": {"method": "r²SCAN", "program": "our DFT code", "energy_above_hull_meV_per_atom": 0, "magnetic_order": "antiferromagnetic"}, "notes_on_the_results": {"notes": ["At Cu3, a coarser mesh of k-points changes the gradient by 20%.", "By Löwdin's projections, Cu1's d orbitals hold 9.78 electrons, and dxy + dx²−y² − (dxz + dyz)/2 − dz² is +0.02, with z along the axis of Vzz; Cu2's d orbitals hold 9.77 electrons, and dxy + dx²−y² − (dxz + dyz)/2 − dz² is −0.02, with z along the axis of Vzz; Cu3's d orbitals hold 9.78 electrons, and dxy + dx²−y² − (dxz + dyz)/2 − dz² is 0.00, with z along the axis of Vzz. These counts move charge from anions to cations, so they compare only between sites with like neighbours, and to about 0.03 electron. A positive imbalance makes Vzz more positive, but uneven p orbitals, which aren't counted, often outweigh it.", "At Cr and Pd, a coarser mesh of k-points may change the gradient by up to a quarter, or by 0.04 × 10²¹ V/m² where it is small.", "The remaining notes are on the crystal's structure and ground state.", "The crystal's relaxation moved far from the starting structure.", "The crystal's relaxation began in space group Pmma with 16 atoms in the primitive cell, and ended within 0.03 Å of the higher symmetry of space group P4/mmm."]}, "run_times": {"this_property": ["Our DFT code, r²SCAN single point with electric field gradients, 2 runs (32 atoms, spin-polarised): 47 s (128 k-points) and 64 s (240 k-points) on 16 vCPUs (AMD EPYC).", "Our DFT code, r²SCAN single point (32 atoms, 192 k-points, spin-polarised): 75 s on 16 vCPUs (AMD EPYC).", "Together these used 50 vCPU-minutes."]}}